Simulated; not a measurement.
{"formula": "RbLiGd2S4", "space_group": "Cmcm", "property": "relaxed structure and formation energy", "method": {"name": "r²SCAN", "program": "dft", "known_error": "On compounds other than oxides and halides in our tests, it missed measured formation enthalpies by 0.06 eV per atom and volumes by 1.6% on average. Its competing phases and elements may have used any of our builds. Put on one zero, their energies agreed within 0.13 meV per atom in nine of ten, but about one magnetic run in fifty ended in another state."}, "notes": ["A learned potential took the relaxation's first steps, and DFT finished it. No distortion of lower symmetry was looked for, except any that an order of spins or orbitals brings, so the crystal may be unstable against one.", "The hull is built from a list of measured and predicted phases of these elements, in the same method. Most of those were relaxed by a learned potential and then loosely by DFT, which in a few left the potential's cell as it was.", "A label such as S1 counts that element's sites, in the structure's order.", "Our list of phases has no other structure of this formula, so none was compared.", "The gap in r²SCAN is typically 20 to 30% too narrow, by our tests.", "r²SCAN can choose the wrong magnetic order, or give one to a crystal that really has none."], "values": {"formation_energy_eV_per_atom": -2.101, "energy_above_hull_meV_per_atom": 0, "cohesive_energy_eV_per_atom": 4.87, "band_gap_eV": 2.28, "gap_is_direct": false, "least_direct_gap_eV": 2.32, "density_g_per_cm3": 4.52, "volume_Å3_per_atom": 24.58, "magnetic_order": "antiferromagnetic", "kind_of_order_is_decided_in_this_method": true, "net_moment_μB_per_formula_unit": 0.0, "dimensions_of_bonding": 3, "is_polar": false, "nearest_neighbours_Å": {"Li–S": 2.37, "Gd–S": 2.75, "Rb–S": 3.28}, "neighbours": {"Rb": "8 S (2 at 3.28, 4 at 3.41 and 2 at 3.81 Å) and 3 Li (2 at 3.68 and 1 at 3.78 Å) [1 more S at 4.28 Å]", "Li": "4 S at 2.37 Å [LiS₄ tetrahedron, angles 105 to 119°]", "Gd": "6 S (2 at 2.75, 2 at 2.76 and 2 at 2.87 Å) [GdS₆ octahedron, angles 82 to 97°]", "S1": "4 Gd at 2.87 Å and 2 Rb at 3.81 Å", "S2": "2 Li at 2.37 Å (119° apart), 2 Gd at 2.76 Å and 2 Rb at 3.28 Å", "S3": "1 Li at 2.37 Å, 3 Gd (2 at 2.75 and 1 at 2.76 Å) and 2 Rb at 3.41 Å"}, "shortest_distances_of_other_pairs_Å": {"Li–Gd": 3.4}, "lowest_mixture_of_other_formulas": [{"formula": "LiGdS2", "space_group": "R-3m", "share_of_atoms": 0.5, "formation_energy_eV_per_atom": -2.071, "structure_is_from": "the Materials Project"}, {"formula": "RbGdS2", "space_group": "R-3m", "share_of_atoms": 0.5, "formation_energy_eV_per_atom": -2.12, "structure_is_from": "the Materials Project"}], "energy_above_that_mixture_meV_per_atom": -5}, "structure": {"cell": {"a": 4.083, "b": 13.694, "c": 14.069}, "sites": [["Rb", "4c", 0, 0.1063, 0.25], ["Li", "4c", 0, 0.8301, 0.25], ["Gd", "8f", 0, 0.366, 0.0604], ["S", "4a", 0, 0, 0], ["S", "4c", 0, 0.4185, 0.25], ["S", "8f", 0, 0.2601, 0.6062]], "relaxed_in": "r²SCAN", "before_relaxation": {"source": "a guess, made by putting other elements into another crystal's structure, and relaxing or resizing it with learned potentials", "space_group": "Cmcm", "cell": {"a": 4.096, "b": 13.775, "c": 14.069}, "sites": [["Rb", "4c", 0, 0.1065, 0.25], ["Li", "4c", 0, 0.8298, 0.25], ["Gd", "8f", 0, 0.366, 0.0605], ["S", "4a", 0, 0, 0], ["S", "4c", 0, 0.4186, 0.25], ["S", "8f", 0, 0.26, 0.6061]]}}, "notes_on_the_results": {"notes": ["Through its 4 S, Li shares edges with 4 Gd, and corners with 2 Li (Li–S–Li 119°) and 2 Gd. Through its 6 S, Gd shares edges with 2 Li and 5 Gd, and corners with 1 Li and 3 Gd (Gd–S–Gd 150 to 180°). That count leaves out Rb.", "The formation energy is relative to bcc Rb, bcc Li, ferromagnetic hcp Gd and orthorhombic S₈.", "The relaxed crystal is itself among the listed phases, one built by analogy with a form of RbGd₂CuS₄.", "The band gap is indirect, from a point near k = (0, 1, 0.39) to the zone-boundary point k = (0, 1, 0). At their nearest, the two edges' k-points lie 0.17 Å⁻¹ apart. The least direct gap lies at a point near k = (0, 1, 0.33). Here k is in the reciprocal axes of the conventional cell."]}, "run_times": {"relaxation_and_ground_state": ["The learned potential PET-OMat, first guess at the structure, which DFT may not use (16 atoms): 8 s on 4 vCPUs (AMD EPYC).", "r²SCAN single point, 10 runs (spin-polarised): from 21 s (16 atoms, 24 k-points, light settings) to 64 s (32 atoms, 12 k-points, light settings) on 4 vCPUs (Intel Xeon), summing to 6.4 min.", "r²SCAN single point, 7 runs (spin-polarised): from 11 s to 19 s (both of those: 32 atoms, 12 k-points, light settings) on 16 vCPUs (Intel Xeon), summing to 1.9 min.", "r²SCAN relaxation (16 atoms, 24 k-points, spin-polarised, 5 steps): 23 s on 16 vCPUs (Intel Xeon).", "r²SCAN single point with band energies, 3 runs (16 atoms, 96 k-points, spin-polarised): from 28 s (bands at 9 k-points) to 67 s (bands at 60 k-points) on 16 vCPUs (Intel Xeon), summing to 2.5 min.", "Together these used 1.7 vCPU-hours."]}}